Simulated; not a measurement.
{"formula": "SnSe2", "space_group": "R-3m", "property": "lattice thermal conductivity", "of": {"temperature_K": 300}, "method": {"name": "the phonons' Boltzmann equation with three-phonon, four-phonon and isotope scattering, and wave-like tunnelling between branches, on forces from r²SCAN+rVV10", "program": "The DFT code, phono3py 4.13 and FourPhonon 1.3, with our own scripts for the force constants", "known_error": "In our test of r²SCAN+rVV10 near 300 K on 14 crystals of layers or chains, and none of molecules, it was typically a factor of 1.4 from the measured value, and mostly too high."}, "notes": ["The conductivity is a mean over directions, for the perfect lattice as it is at 0 K, whether or not that survives to this temperature.", "The force constants were fitted to the forces in 96 randomly displaced supercells, with Born charges found by perturbation theory with r²SCAN.", "Across weak bonds the value is the least sure: in three layered crystals, other random supercells moved it by 11 to 24%, and the ratio of the best direction to the worst by up to 37%.", "The strongest bonds set the cubic forces' share, which says little of a loosely held atom.", "The carriers' medians are weighted by the heat that each mode carries, and that of the free path needn't be the product of the other two. These medians follow whichever modes still carry the heat, so more scattering can raise them.", "The carriers' speed along a direction is only its part that way, and the figures that name no direction are of the mean.", "Branches are counted from the lowest at each wavevector.", "The phonons' mesh has 6,615 wavevectors, and a listed mode's share of the heat is that of all its equivalent wavevectors together. The modes nearest Γ also stand for the longer waves that the mesh misses, so their shares, and those of the lowest frequencies, depend on the mesh.", "Tunnelling between branches is in the conductivity, and is left out of the shares of the heat and of the medians.", "The grains' walls are taken to scatter every phonon. The values by axis within one grain have the bulk crystal's tunnelling.", "Wavevectors q are in the reciprocal axes of the conventional cell.", "The values leave out spin–orbit coupling."], "caution": "The crystal's structure or ground state is in some doubt; see the notes after the results.", "values": {"conductivity_W_per_m_K": 7.2, "conductivity_by_axis_W_per_m_K": {"a": 10, "b": 10, "c": 1.8}, "isotopically_pure_conductivity_W_per_m_K": 7.4, "conductivity_in_100_nm_grains_W_per_m_K": 4.7, "conductivity_by_axis_within_one_100_nm_grain_W_per_m_K": {"a": 6.7, "b": 6.7, "c": 0.71}, "frequency_below_which_heat_is_carried_in_100_nm_grains_cm-1": {"50%": 69, "90%": 137}, "percent_of_heat_by_the_lowest_three_branches_in_100_nm_grains": 84, "lattice_thermal_diffusivity_mm2_per_s": 4.9, "isochoric_heat_capacity_MJ_per_m3_K": 1.48, "heat_carriers": {"median_free_path_nm": 31, "median_speed_km_per_s": 2.3, "median_lifetime_ps": 10, "percent_of_heat_capacity_that_carries_half_the_heat": 3.4}, "heat_carriers_along_the_best_direction": {"median_speed_km_per_s": 2.0, "median_lifetime_ps": 9.6, "percent_of_heat_capacity_that_carries_half_the_heat": 2.3}, "heat_carriers_along_the_worst_direction": {"median_speed_km_per_s": 1.4, "median_lifetime_ps": 93, "percent_of_heat_capacity_that_carries_half_the_heat": 0.08}, "frequency_below_which_heat_is_carried_cm-1": {"50%": 53, "90%": 119}, "percent_of_heat_by_frequency_cm-1": {"0 to 20": 11, "20 to 40": 29, "40 to 60": 16, "60 to 80": 13, "80 to 100": 13, "100 to 120": 7, "120 to 140": 3, "140 to 160": 2, "over 160": 4}, "percent_of_heat_by_branch": {"1": 16, "2": 34, "3": 40, "4": 4, "5": 3, "6": 1, "7 to 9": 4}, "modes_that_carry_the_most_heat": [{"branch": 3, "at": "q = (1/21, 0, 0)", "equivalent_wavevectors": 6, "frequency_cm-1": 21, "speed_km_per_s": 4.3, "lifetime_ps": 93, "percent_of_heat": 2.4}, {"branch": 3, "at": "q = (1/21, 0, 1/5)", "equivalent_wavevectors": 6, "frequency_cm-1": 21, "speed_km_per_s": 4.2, "lifetime_ps": 90, "percent_of_heat": 1.8}, {"branch": 3, "at": "q = (0, 0, 1/5)", "equivalent_wavevectors": 2, "frequency_cm-1": 8, "speed_km_per_s": 2.2, "lifetime_ps": 1100, "percent_of_heat": 1.8}, {"branch": 3, "at": "q = (0, 1/21, 1/5)", "equivalent_wavevectors": 6, "frequency_cm-1": 22, "speed_km_per_s": 4.2, "lifetime_ps": 87, "percent_of_heat": 1.7}, {"branch": 2, "at": "q = (1/21, 0, 0)", "equivalent_wavevectors": 6, "frequency_cm-1": 13, "speed_km_per_s": 2.6, "lifetime_ps": 180, "percent_of_heat": 1.7}, {"branch": 2, "at": "q = (0, 1/21, 1/5)", "equivalent_wavevectors": 6, "frequency_cm-1": 13, "speed_km_per_s": 2.5, "lifetime_ps": 180, "percent_of_heat": 1.2}, {"branch": 3, "at": "q = (1/21, 1/21, 1/5)", "equivalent_wavevectors": 12, "frequency_cm-1": 36, "speed_km_per_s": 4.1, "lifetime_ps": 38, "percent_of_heat": 1.1}, {"branch": 3, "at": "q = (1/21, 0, 2/5)", "equivalent_wavevectors": 6, "frequency_cm-1": 22, "speed_km_per_s": 3.8, "lifetime_ps": 78, "percent_of_heat": 1.0}], "heat_capacity_weighted_anharmonic_linewidth_percent_of_frequency": 1.5, "cubic_forces_at_classical_thermal_displacements_percent_of_harmonic": 17, "four_phonon_percent_of_heat_carrying_phonons_scattering": 5, "tunnelling_percent_of_conductivity": 1}, "measured": ["Measured on SnSe2 (P-3m1): thermal conductivity 6.9 W/(m K) (single crystal, in the basal plane, 300 K, laser flash).", "Measured on SnSe2 (P-3m1): thermal conductivity 0.9 W/(m K) (single crystal, along c, 300 K, laser flash)."], "structure": {"cell": {"a": 3.824, "c": 19.029}, "sites": [["Sn", "3a", 0, 0, 0], ["Se", "6c", 0, 0, 0.2506]], "relaxed_in": "r²SCAN+rVV10", "starting_structure": "a calculated one from the Alexandria database"}, "ground_state": {"method": "r²SCAN+rVV10", "program": "dft", "energy_above_hull_meV_per_atom": 6, "magnetic_order": "none"}, "notes_on_the_results": {"notes": ["The conductivity would be 6% higher without four-phonon scattering, and 7% lower in the relaxation-time approximation.", "Our own correction for the longest sound waves, which phono3py's mesh samples poorly, gives 5% of the conductivity.", "By the fitted force constants, the lowest optical mode at Γ is 110 cm⁻¹, moving the atoms mostly perpendicular to c, with 100% of its kinetic energy on Se; and the lowest mode of the waves that double the cell, at q = (0, 0, 3/2), is 17 cm⁻¹, moving the atoms mostly perpendicular to c, with 56% of its kinetic energy on Se and 44% on Sn. Under 40 cm⁻¹ the fit can be off by tens of cm⁻¹, and can hide a weak instability.", "A separate calculation of its harmonic spectrum, by frozen waves, found no imaginary mode at its own wavevectors.", "The remaining notes are on the crystal's structure and ground state.", "The crystal's relaxation began in space group C2/m with 3 atoms in the primitive cell, and ended within 0.03 Å of the higher symmetry of space group R-3m.", "The crystal lies 6 meV per atom above another structure of this formula, a measured one (COD 1548807) in space group P-3m1.", "At its size, the gap in r²SCAN+rVV10 is typically 20 to 40% too narrow, by our tests, and can be under half the real one."]}, "run_times": {"this_property": ["Drawing of randomly displaced supercells: 1 s on 4 vCPUs (Intel Xeon).", "r²SCAN+rVV10 single point, 52 runs: from 9 s (30 atoms, 2×2×2 k-mesh) to 26 s (30 atoms, 3×3×3 k-mesh) on 16 vCPUs (AMD EPYC), summing to 12 min.", "r²SCAN+rVV10 single point, 48 runs: from 13 s (21 atoms, 10 k-points) to 32 s (24 atoms, 12 k-points) on 4 vCPUs (AMD EPYC), summing to 18 min.", "r²SCAN DFPT permittivity and Born charges with their ground state (3 atoms, 500 k-points, further k-points of its own for the field's response): 38 s on 4 vCPUs (AMD EPYC).", "phono3py and FourPhonon, phonon Boltzmann transport with three-phonon scattering and randomly sampled four-phonon processes, after a fit of force constants to given forces (3 atoms, 6,615 three-phonon q-points): 10 min on 16 vCPUs (AMD EPYC).", "Together these used 7.1 vCPU-hours."]}}